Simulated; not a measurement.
{"formula": "BaZrO3", "space_group": "Imma", "property": "band gap under pressure", "method": {"name": "r²SCAN, from cells of slightly less and more volume with the shape and atoms relaxed, at 0 K", "program": "dft", "known_error": "In our tests of r²SCAN on nine mostly stiff crystals without moments, the gap's dE/d ln V was on average 1.0 eV from the measured one and its dE/dP 7 meV per GPa, though a soft crystal's error per GPa can be many times that."}, "notes": ["The remaining notes are on the crystal's structure and ground state.", "The gap in r²SCAN is typically 20 to 30% too narrow, by our tests."], "caution": "Some of these results are doubtful; see the notes after them.", "values": {"gap_slope_with_pressure_meV_per_GPa": null, "gap_slope_with_log_volume_eV": null, "least_direct_gap_slope_with_log_volume_eV": null, "hydrostatic_bulk_modulus_GPa": 160}, "structure": {"cell": {"a": 5.946, "b": 8.408, "c": 5.947}, "sites": [["Ba", "4e", 0, 0.25, 0.5], ["Zr", "4a", 0, 0, 0], ["O", "4e", 0, 0.25, 0.0098], ["O", "8g", 0.25, 0.5049, 0.25]], "relaxed_in": "r²SCAN", "starting_structure": "a calculated one from the Open Quantum Materials Database"}, "ground_state": {"method": "r²SCAN", "program": "dft", "energy_above_hull_meV_per_atom": 0, "band_gap_eV": 3.74, "magnetic_order": "none"}, "notes_on_the_results": {"notes": ["With 2% less and more volume (steps of 0.02 in ln V), and the shape and atoms relaxed, the pressure changes by +3.29 and −3.09 GPa, which is a bulk modulus of 160 GPa. Each 1% of volume changes a by 0.33%, b by 0.35% and c by 0.32%.", "The r²SCAN gap changes by +76 meV when squeezed and by −61 meV when stretched. Those make no single slope. The squeezed side alone gives a dE/d ln V of −3.81 eV and the stretched side −3.06, and neither counts as a result.", "The least direct gap changes by +76 meV when squeezed and by −61 meV when stretched. Those make no single slope. The squeezed side alone gives a dE/d ln V of −3.81 eV and the stretched side −3.06, and neither counts as a result.", "The remaining notes are on the crystal's structure and ground state.", "The crystal's relaxation began in space group Pnma with 20 atoms in the primitive cell, and ended within 0.03 Å of the higher symmetry of space group Imma."]}, "run_times": {"this_property": ["r²SCAN relaxation in a fixed cell, 6 runs (10 atoms, 300 k-points): from 7 s (1 step) to 16 s (6 steps) on 16 vCPUs (AMD EPYC), summing to 69 s.", "r²SCAN single point with band energies, 3 runs (10 atoms, bands at 55 k-points): from 11 s (4×4×4 k-mesh) to 11 s (72 k-points) on 4 vCPUs (AMD EPYC), summing to 33 s.", "Together these used 21 vCPU-minutes."]}}